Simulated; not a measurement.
{"formula": "BBr3", "space_group": "P6_3/m", "property": "orbital make-up of the electronic states", "method": {"name": "r²SCAN+rVV10, with Löwdin's projections of the states", "program": "our DFT code", "known_error": "In our tests on 61 crystals, our DFT code and VASP agreed within 0.05 eV on a centre and 1 point on a share nine times in ten, but another choice of orbitals often changes a share by 10 to 60% of itself, and typically moves a centre by 0.1 eV, or by 0.3 for an early metal's d and 0.7 for a metal's p."}, "notes": ["Our DFT code projects the states on free atoms' orbitals, made orthogonal by Löwdin's method, and our own script averages over energy, so counts and shares are approximate.", "A shell's centre is the mean energy of the middle 80% of its filled states, over all its element's atoms, and its marks are the means around their 10% and 90% points. Its count includes its share of the bonds, so a formally empty shell has one too.", "Energies are from the valence-band top, and states are counted down to −17 eV. A shell may have gaps between its marks, so its centre is a mean and needn't be a level. Weight in a distant band can pull a mark far out, and the centre too.", "The shares of the highest filled and the lowest empty state are means over any states that are degenerate with them. Those within 0.3 eV can differ, since a flatter band nearby can outweigh that state.", "The rest of the states lies in shells that aren't named, such as most elements' outer s, or in no orbital, as between the atoms.", "These states are calculated without spin–orbit coupling, which would split Br 4p.", "The remaining notes are on the crystal's structure and ground state.", "In a crystal of molecules, the gap in r²SCAN+rVV10 was typically 35 to 45% narrower than by G₀W₀ in our tests."], "structure": {"cell": {"a": 6.391, "c": 6.717}, "sites": [["B", "2c", "1/3", "2/3", 0.25], ["Br", "6h", 0.045, 0.3611, 0.25]], "relaxed_in": "r²SCAN+rVV10", "starting_structure": "a measured one from the Crystallography Open Database"}, "values": {"filled_shells": {"B 2p": {"electrons_per_atom": 2.1, "centre_eV": null, "lower_mark_eV": null, "upper_mark_eV": -2.3}, "Br 4p": {"electrons_per_atom": 5.1, "centre_eV": -1.78, "lower_mark_eV": -4.8, "upper_mark_eV": -0.3}}, "shares_within_0.3_eV_of_the_valence_band_top_percent": {"Br 4p": 100}, "shares_within_0.3_eV_of_the_conduction_band_bottom_percent": {"B 2p": 64, "Br 4p": 29, "the rest": 8}, "shares_of_the_highest_filled_state_percent": {"Br 4p": 100}, "shares_of_the_lowest_empty_state_percent": {"B 2p": 63, "Br 4p": 29, "the rest": 8}}, "ground_state": {"method": "r²SCAN+rVV10", "program": "our DFT code", "energy_above_hull_meV_per_atom": 0, "magnetic_order": "none"}, "notes_on_the_results": {"notes": ["Part of B 2p lies far down, among the s bands, which pull its lower mark down to −14.3 eV, and can pull its centre too, which comes out at −6.13 eV, so neither is given as a value."]}, "run_times": {"this_property": ["Our DFT code, r²SCAN+rVV10 single point with density of states (8 atoms, 100 k-points, 900-point k-mesh for the density of states): 6 s on 16 vCPUs (AMD EPYC)."]}}